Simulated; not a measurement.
{"formula": "Ba3AgRu2O9", "space_group": "P-3m1", "property": "altermagnetism and spin splitting", "method": {"name": "r²SCAN", "program": "dft", "known_error": "Its classing of a given order agreed with a second analysis for all 137 antiferromagnets in our tests, so it is as sure as the calculated order and structure."}, "notes": ["These values belong to the calculated collinear order, which may well not be the real one, and another order would have others.", "In the calculated order, spins are opposed in all of the Ru–Ru pairs at 4.11 Å and in none at 5.78 Å. The real crystal's pattern can be another.", "The remaining notes are on the crystal's structure and ground state.", "Without a U, r²SCAN can turn an insulating oxide or halide with moments into a metal.", "r²SCAN can give a metal moments that are too large, or that the real one lacks, and can choose the wrong order."], "caution": "The crystal's structure or ground state is in some doubt; see the notes after the results.", "structure": {"cell": {"a": 5.784, "c": 7.256}, "sites": [["Ag", "1a", 0, 0, 0], ["Ba", "1b", 0, 0, 0.5], ["Ba", "2d", "1/3", "2/3", 0.1732], ["Ru", "2d", "1/3", "2/3", 0.6647], ["O", "3f", 0.5, 0, 0.5], ["O", "6i", 0.1772, 0.8228, 0.8047]], "relaxed_in": "r²SCAN", "starting_structure": "a calculated one from the Alexandria database"}, "values": {"is_altermagnet": false, "largest_spin_moment_within_a_sphere_μB": 1.23}, "ground_state": {"method": "r²SCAN", "program": "dft", "energy_above_hull_meV_per_atom": 6, "magnetic_order": "antiferromagnetic"}, "notes_on_the_results": {"notes": ["It isn't an altermagnet, since a translation takes one spin's atoms to the other's, which makes the two spins' bands the same at every k-point. None of the orders that were searched is one.", "The remaining notes are on the crystal's structure and ground state.", "The ground state's Fermi level lies about 0.2 eV below a gap of about 1.0 eV, with 2 holes between them for every 30 atoms.", "The ground state leaves out spin–orbit coupling, which is strong on Ru, and can change or remove the moments, and with them the order and any gap."]}}